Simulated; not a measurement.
{"material": "amorphous B₆₀N₃₄H₆ at 2.889 g/cm³", "family": "covalent amorphous films", "design": {"base": "B", "second": "N", "second_percent": 34, "third": "H", "third_percent": 6, "fourth": null, "fourth_percent": 0, "packing": 92}, "nominal_atomic_percent": {"B": 60.0, "H": 6.0, "N": 34.0}, "method": "Learned potentials (NEPs) cooled 6 melts of about 103 atoms (starting temperature 4000 K) at 8.8 to 35 K/ps, at the design's density. Of several coolings of each, the amorphous one of lowest energy was annealed by the learned potential PET-MAD. The amorphous ones were 6 from NEP89. r²SCAN+rVV10 then relaxed each glass's atoms at 0 K. Springs hindered gas molecules from forming while it was hot, and where there is Si they also hinder any O from bonding to C or H. The density is an input. So fast a quench leaves far more dangling bonds than a real film has, and the composition may really crystallise or unmix. VASP then calculated the cells in r²SCAN+rVV10 at one k-point, without spin. A cell counts as relaxed if no force is over 0.15 eV/Å. A learned potential proposes how the ions follow a strain or a field, and directions in which it slides are pinned. That can leave one cell's modulus a fifth too high. The moduli are Voigt's averages, an upper bound. Neighbours are counted within 0.4 Å of the sum of their covalent radii but not across four-membered rings, and their means are over the atoms other than hydrogen. The mean bond length averages each kind of bond's median, and leaves out bonds to hydrogen. The formation energy is from the elements' crystals and molecules, whose runs had their own cutoff and k-meshes, with no correction. The electrons' responses are plain r²SCAN's. The spectrum is of independent electrons on a finer mesh, with the empty bands raised by HSE06's shift. The index is at 633 nm, from ε∞ in a finite field, with that spectrum's dispersion. A defect's absorption can pull a cell's index below √ε∞.", "check_against_measurements": {"summary": "Against measurements on deposited films, at their measured densities, this method's mean error, and its root-mean-square error in a change, were: Young's modulus 15% high and 31% (9 cases, and 4 with no value); index 31% high and 76% (10 cases, and 7 with no value); dielectric constant κ 4% low and 23% (13 cases, and 1 with no value). Over amorphous materials of all sorts, they were 1% high and 2% for 50 bond lengths, and 1% high and 13% for 53 coordination numbers. The index did no better than predicting no change. No formation energy or thermal conductivity was compared.", "properties": {"Young's modulus": {"bar": "missed, with an error in a change of 31%, against a bar of 22% and 143% for predicting no change", "least_change_taken_as_resolved": "37%"}, "dielectric constant κ": {"bar": "missed, with an error in a change of 23%, against a bar of 15% and 40% for predicting no change", "least_change_taken_as_resolved": "27%"}, "mean bond length": {"bar": "missed, with an error in a change of 2.7% among films, against a bar of 2% and 22% for predicting no change", "least_change_taken_as_resolved": "4%"}, "mean coordination number": {"bar": "missed, with an error in a change of 13% (15% among films), against a bar of 10% and 69% for predicting no change", "least_change_taken_as_resolved": "17%"}}, "failed": {"refractive index": "an error in a change of 76%, against a bar of 3.5% and 18% for predicting no change"}}, "density_g_per_cm3": {"mean": 2.889, "standard_error": 0.0, "cells": 6}, "youngs_modulus_gpa": {"mean": 502.88, "standard_error": 6.042, "cells": 6}, "refractive_index": {"mean": 2.714, "standard_error": 0.026, "cells": 2}, "static_dielectric_constant": {"mean": 10.208, "standard_error": 0.307, "cells": 2}, "mean_coordination": {"mean": 4.278, "standard_error": 0.016, "cells": 6}, "mean_bond_length_angstrom": {"mean": 1.619, "standard_error": 0.002, "cells": 6}, "formation_energy_ev_per_atom": {"mean": -0.516, "standard_error": 0.007, "cells": 6}, "pressure_gpa": {"mean": 8.768, "standard_error": 1.32, "cells": 6}, "reuss_lower_bound_on_youngs_modulus_gpa": 484.718, "neighbours": {"B": {"B": {"number": 2.28, "median_distance_angstrom": 1.762}, "H": {"number": 0.134, "median_distance_angstrom": 1.299}, "N": {"number": 2.137, "median_distance_angstrom": 1.543}}, "H": {"B": {"number": 1.351, "median_distance_angstrom": 1.299}, "N": {"number": 0.162, "median_distance_angstrom": 1.028}}, "N": {"B": {"number": 3.768, "median_distance_angstrom": 1.543}, "H": {"number": 0.028, "median_distance_angstrom": 1.028}}}, "notes_on_the_results": {"remarks": ["Cell 2 gave no response to a field. Its ε∞ was very uneven or far too large, as a level in the gap can make it, and is left out.", "Cell 3 gave no response to a field. Its ε∞ was very uneven or far too large, as a level in the gap can make it, and is left out.", "HSE06's highest filled and lowest empty levels at Γ, which may be a defect's, lie 1.67, 0.94, 0.63, 1.50 eV apart in the cells. It puts the six levels on each side of the gap 0.69 eV further apart, on average, than r²SCAN does.", "The cells' own indices are 2.741, 2.688.", "These cells' mean spectrum absorbs at the index's wavelength (α is about 40,000 cm⁻¹), so that figure is the real part."]}, "run_times": ["melt and quenches on learned NEPs in LAMMPS, and an anneal on PET-MAD-S 1.6, 6 runs (102 to 106 atoms): 5,806 to 6,211 s each on 4 vCPUs (AMD EPYC).", "r²SCAN+rVV10 relaxation in VASP, 6 runs (102 to 106 atoms): 343 to 1,263 s each on 16 vCPUs (AMD EPYC, Intel Xeon).", "r²SCAN response to a field in VASP, 4 runs (102 to 104 atoms): 439 to 918 s each on 16 vCPUs (AMD EPYC, Intel Xeon).", "r²SCAN+rVV10 force constants in VASP, 4 runs (102 to 104 atoms): 363 to 1,172 s each on 16 vCPUs (AMD EPYC, Intel Xeon).", "r²SCAN+rVV10 elastic constants in VASP, 6 runs (102 to 106 atoms): 447 to 1,070 s each on 16 vCPUs (AMD EPYC, Intel Xeon).", "HSE06 levels in VASP, 4 runs (102 to 104 atoms): 42 to 70 s each on 16 vCPUs (AMD EPYC, Intel Xeon).", "r²SCAN optical spectrum in VASP, 4 runs (102 to 104 atoms): 161 to 510 s each on 16 vCPUs (AMD EPYC, Intel Xeon)."]}